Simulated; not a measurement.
{"property": "adsorption energy", "adsorbate": "GaMe3", "adsorbate_name": "trimethylgallium", "adsorbate_formula": "C3H9Ga", "surface": "TiN(111), with a full layer of NH in the places of the next N", "series": ["Adsorption of compounds of Ga on TiN(111), with a full layer of NH in the places of the next N, changing the ligands", "Adsorption of the compounds MMe3 on TiN(111), with a full layer of NH in the places of the next N, changing the central atom M", "Adsorption of GaMe3 on NHx-ended nitrides, changing the nitride", "Adsorption of GaMe3 on TiN(111), changing how the surface is ended"], "definition": "The energy of the slab with one adsorbate, less those of the relaxed clean slab and the free adsorbate, so that a negative one means binding. It has no zero-point, thermal or spin–orbit term.", "method": "Plane-wave PAW DFT, with a dipole correction and Gaussian smearing of 0.2 eV, extrapolated to none. r²SCAN+rVV10 relaxed the slabs at a cutoff of 570 eV with a shifted 2×2 mesh, and their energies are single points with a shifted 3×3 mesh. rev-vdW-DF2 and vdW-DF2 each relaxed the lowest structure and its references again, with no search of its own (so a looser form may be lower in it) and with the slab scaled to its own lattice, at 510 eV (570 for vdW-DF2). The free adsorbate is in a box, at Γ with 0.01 eV of smearing, relaxed from a conformer that the learned potential OrbMol chose. The DFT code's cutoffs are the middle of a smooth edge, and its single points have its search for lower electronic states. The slab's runs have no spin.", "slab": "The slab was cut from the bulk crystal, with 7 atomic layers, of which 4 are Ti. The lowest 3 are held at the bulk's places. A held layer of O covers its back. Its cell has 48 Ti, 48 N, 12 H and 12 O, and one adsorbate on one side, which is 1.08 per nm².", "search": "The learned potential PET-MAD with D3 and another learned potential proposed poses from 240 starts and 48 further moves. DFT took a few steps in 10 trials, and went on to relax 4. The search was for the whole molecule, and didn't look for its reactions, whose products may lie much lower. Starts were put in contact, so a barrier may lie between the gas and a structure here.", "known_errors": "This sort of face wasn't checked against measurements. On others r²SCAN+rVV10 mostly bound small adsorbates too strongly, with mean errors of 23% for atoms, radicals and CO on bare metals, 31% for other molecules there and 41% on bare conducting compounds. Against the RPA on its own structures, on Cu, Ru, Mo and TiN, r²SCAN+rVV10 bound molecules more strongly by 0.42 eV on average (44%, in 38 cases), and atoms and radicals by 0.45 eV (12%, in 17). rev-vdW-DF2 did so by 21% and 13%. In 70 random cases, two searches that were at least as thorough as this one differed by over 0.05 eV in five (by up to 1.2 eV, or about 50%), and in a sixth only one of them found a minimum with the molecule whole. So a lower structure is missed in a few per cent or more. In 25 cases, 1.3 to 2 times the area moved the energy by 0.02 eV on average (1%), and 0.19 at most. On ten metallic faces two more held layers moved CO's and O's energies by 0.06 eV on average (2%), and by 0.13 at most.", "notes": ["The full, ordered layer is an idealised ending."], "adsorption_energy_eV": {"r²SCAN+rVV10": -0.61, "rev-vdW-DF2": -0.5, "vdW-DF2": -0.51}, "agreement": "The 3 functionals agree on the sign. They span 0.11 eV, or 18% of r²SCAN+rVV10's value.", "log10_of_the_desorption_rate_per_s": {"about": "Only an estimate, which takes the binding energy for the barrier. Its prefactor of 1e16 per second is assumed, and could be off by two or three powers of ten. Each 0.1 eV of error in the energy is about another, and r²SCAN+rVV10 mostly binds too strongly, so the true rate is probably higher, and may lie outside the range. A reaction may come first.", "150 °C": {"r²SCAN+rVV10": 9, "range_over_the_functionals": [9, 10]}, "300 °C": {"r²SCAN+rVV10": 11, "range_over_the_functionals": [11, 12]}}, "in_r²SCAN+rVV10": {"geometry": {"about": "A bond here is a distance within 0.4 Å of the sum of two covalent radii, or 0.3 Å with H.", "binding": "No atom of it is within bonding distance of the surface, and it has no ordinary hydrogen bond.", "pair_that_comes_nearest_to_a_bond_ang": {"adsorbate Ga to surface Ti": 3.99}, "height_of_its_lowest_Ga_over_the_outermost_N_ang": 2.96, "largest_move_in_the_slab_but_for_H_ang": {"Ti": 0.05}, "shortest_distance_to_its_periodic_images_ang": 5.99}, "parts_of_the_energy_eV": {"straining_the_slab": 0.04, "straining_the_adsorbate": 0.04, "between_its_periodic_images_without_the_slab": 0.0, "joining_the_two_in_those_shapes": -0.69}, "rVV10's_term_within_the_whole_eV": -0.39, "bader_charges_e": {"net_on_the_adsorbate's_atoms": -0.01}, "dipole_of_the_free_adsorbate_debye": 0.0, "work_function_clean_and_covered_eV": [2.49, 2.7], "d_band_centre_of_the_clean_site_from_the_fermi_level_eV": {"Ti": 1.08}, "other_relaxed_structures": [{"binding": "Its Ga is bonded to 1 N of the surface.", "closest_bonds": ["adsorbate Ga (which had bonds to 3 C) to surface N (which had bonds to 1 H and 3 Ti), 2.26 Å"], "energy_from_the_same_zero_eV": -0.56}], "structure": {"about": "In Å, from the slab's nearest atom, with z along the outward normal.", "cell_ang": [[10.347, 0.0, 0.0], [-5.174, 8.961, 0.0], [0.0, 0.0, 31.0]], "adsorbate": ["Ga -1.72 -2.99 1.96", "C -0.75 -1.28 2.14", "H -0.65 -1.07 3.21", "H -1.30 -0.45 1.70", "H 0.25 -1.32 1.72", "C -0.72 -4.67 2.15", "H 0.27 -4.62 1.69", "H -1.26 -5.52 1.73", "H -0.58 -4.87 3.22", "C -3.67 -3.00 2.15", "H -3.91 -3.01 3.22", "H -4.14 -2.12 1.72", "H -4.13 -3.89 1.71"], "nearest_atoms_of_the_slab": ["H 0.00 0.00 0.00", "H 0.00 -6.00 0.00", "H -5.20 -3.00 0.00", "H 0.16 -3.00 0.01", "H -2.67 -4.63 0.01", "H -2.68 -1.37 0.01", "H 2.59 -4.50 0.01", "H -2.60 1.49 0.01", "H 2.59 -1.50 0.02", "H -5.20 -6.00 0.01", "H -5.20 -0.01 0.01", "H -2.59 -7.50 0.01", "N 0.00 0.00 -1.01", "N 0.00 -5.99 -1.01", "N -5.19 -2.99 -1.01", "N 0.00 -2.99 -0.99", "N -2.59 -1.49 -0.99", "N -2.59 -4.49 -0.99", "N 2.58 -4.49 -1.00", "N -2.59 1.48 -1.00", "N -5.17 -5.98 -1.00", "N 2.58 -1.50 -1.00", "N -5.17 -0.01 -1.00", "N -2.59 -7.47 -1.00", "Ti 0.86 -4.49 -2.08", "Ti -1.72 0.00 -2.08", "Ti -4.32 -4.48 -2.08", "Ti 0.86 -1.49 -2.08"]}}, "as_the_other_functionals_relaxed_it": {"rev-vdW-DF2": {"lattice_longer_by_percent": 0.1, "distance_from_its_Ga_to_H_ang": 2.8}, "vdW-DF2": {"lattice_longer_by_percent": 2.5, "distance_from_its_Ga_to_H_ang": 2.95}}, "orbital_levels_from_the_vacuum_eV": {"about": "An empty level within 1.2 eV of the vacuum is left out.", "r²SCAN+rVV10": {"free_adsorbate": {"highest_filled": -6.41}}}, "runs_below": "They are those on the slab with its adsorbate, and any that ran out of memory. The references' had like inputs, and are left out with their warnings. The first steps were stopped after six on purpose, which the DFT code can call a failure.", "run_times": ["relaxations with a learned potential, and not DFT (133 atoms): 38 s on one shared H100.", "search for poses with the learned potential PET-MAD-S 1.6.0 and D3 (133 atoms): 1,647 s on 16 vCPUs (AMD EPYC).", "r²SCAN+rVV10 first steps from several poses in the DFT code, 3 runs (133 atoms): 872 to 1,388 s each on 8 vCPUs (AMD EPYC, Intel Xeon).", "r²SCAN+rVV10 relaxation, 2 runs (133 atoms): 278 to 930 s each on 8 vCPUs (AMD EPYC).", "run in the DFT code that needed more memory, 2 runs: 398 to 882 s each on 8 vCPUs (AMD EPYC).", "r²SCAN+rVV10 single point (133 atoms): 455 s on 16 vCPUs (AMD EPYC).", "r²SCAN+rVV10 single point, 2 runs (133 atoms): 683 to 888 s each on 8 vCPUs (AMD EPYC).", "rev-vdW-DF2 relaxation (133 atoms): 686 s on 8 vCPUs (AMD EPYC).", "rev-vdW-DF2 single point (133 atoms): 194 s on 8 vCPUs (AMD EPYC).", "vdW-DF2 relaxation (133 atoms): 456 s on 8 vCPUs (AMD EPYC).", "vdW-DF2 single point (133 atoms): 118 s on 16 vCPUs (AMD EPYC)."]}